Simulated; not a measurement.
{"formula": "Sc2IrSi3", "space_group": "Cm", "property": "Bader charges", "method": {"name": "r²SCAN, with Bader's analysis of the density", "program": "our DFT code", "known_error": "In our tests on over 100 crystals, our DFT code's and VASP's mean charges of an element differed by 0.01 e in the median, and by about 0.3 e at most, in perchlorates, where our DFT code's match a calculation with all the electrons."}, "notes": ["Sites are numbered by element in the order of the structure's list, and are given only where an element's atoms differ by 0.05 e or more.", "A Bader charge is not an oxidation state: in a salt it's usually smaller, and in an alloy it also counts how the atoms share the space.", "Our own script averages the atoms' charges, and gives any maximum of the density on a bond between two like atoms of a non-metal or metalloid to those atoms.", "Electrons between the atoms, as in an electride, count as an atom's unless the density has a maximum there.", "The values leave out spin–orbit coupling."], "structure": {"cell": {"a": 9.58, "b": 4.123, "c": 6.468, "beta": 130.31}, "sites": [["Sc", "2a", 0, 0, 0], ["Sc", "2a", 0.1118, 0, 0.6091], ["Ir", "2a", 0.3826, 0, 0.5689], ["Si", "2a", 0.3864, 0, 0.1958], ["Si", "2a", 0.692, 0, 0.9659], ["Si", "2a", 0.7202, 0, 0.3948]], "relaxed_in": "r²SCAN", "starting_structure": "a calculated one from the Alexandria database"}, "values": {"mean_charges_e": {"Sc": 1.55, "Ir": -2.31, "Si": -0.26}, "charges_of_unlike_sites_e": {"Si1": -0.49, "Si2": -0.4, "Si3": 0.09}, "mean_basin_volumes_Å3": {"Sc": 10.8, "Ir": 25.1, "Si": 16.9}}, "ground_state": {"method": "r²SCAN", "program": "our DFT code", "energy_above_hull_meV_per_atom": 80, "magnetic_order": "none"}, "run_times": {"this_property": ["Our DFT code, r²SCAN single point with Bader charges (6 atoms, 1,008 k-points): 41 s on 4 vCPUs (AMD EPYC)."]}}